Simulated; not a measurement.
{"formula": "CaBi2", "space_group": "Cmcm", "property": "relaxed structure and ground state", "method": {"name": "PBE0", "program": "dft", "in_general": "The crystal is relaxed with density functional theory in a plane-wave PAW code, using PBE0, a hybrid functional with a quarter of exact exchange, with spin. DFT starts from a learned potential's guess (PET-MAD or PET-OMat) where that lies near the starting structure, and from the starting structure too where the guess goes far. A few collinear magnetic orders are tried wherever a moment survives, and the relaxation keeps the starting symmetry unless such an order lowers it. All this is at 0 K, for perfectly ordered crystals, without zero-point energy, spin–orbit coupling, a Hubbard U or long-range dispersion forces. Here r²SCAN relaxes each crystal first and searches its magnetic orders. PBE0 then relaxes it again on a coarser k-mesh, and its energy is corrected to the usual mesh by the change that r²SCAN shows between the two. In HSE06, where we tested it, that leaves an error of about 2 meV per atom in an insulator, and up to 20 in a metal. Where both functionals give a crystal no moments and a gap of over 0.15 eV, and r²SCAN shows that the coarser mesh displaces its structure, that is corrected in the same way."}, "notes": ["PBE0 began from r²SCAN's result, and ran on a coarser k-mesh. Its energy is corrected to the usual mesh by the change that r²SCAN shows between the two, which in a metal leaves it uncertain by 5 to 20 meV per atom."], "values": {"volume_Å3_per_atom": 30.96, "density_g_per_cm3": 8.19, "formation_energy_eV_per_atom": -0.588, "band_gap_eV": 0.0, "magnetic_order": "none"}, "structure": {"cell": {"a": 4.768, "b": 17.18, "c": 4.536}, "sites": [["Ca", "4c", 0, 0.1018, 0.25], ["Bi", "4c", 0, 0.4367, 0.25], ["Bi", "4c", 0, 0.743, 0.25]], "relaxed_in": "PBE0", "starting_structure": "a measured one from the Crystallography Open Database", "before_relaxation": {"space_group": "Cmcm", "cell": {"a": 4.697, "b": 17.069, "c": 4.613}, "sites": [["Ca", "4c", 0, 0.0974, 0.25], ["Bi", "4c", 0, 0.4342, 0.25], ["Bi", "4c", 0, 0.7449, 0.25]]}}, "measured": ["Measured at an unlisted temperature: a = 4.697 Å, b = 17.069 Å and c = 4.613 Å (Winiarski et al., Physical Chemistry Chemical Physics, 2016; COD 7226121). The relaxed volume is 0.5% larger. In the measured cell, the relaxed fractional coordinates put every atom within 0.08 Å of its measured place."], "notes_on_the_results": {"notes": ["Relaxed CaBi₂: space group Cmcm, 6 atoms in the primitive cell, 30.96 Å³ per atom, 8.19 g/cm³", "Neighbours: Ca has 10 Bi at 3.36 to 3.71 Å. Bi1 has 2 Bi at 3.14 Å and 6 Ca (4 at 3.36 and 2 at 3.71 Å). Bi2 has 4 Bi at 3.30 Å and 4 Ca (2 at 3.40 and 2 at 3.50 Å).", "Formation energy: −0.588 eV per atom, from fcc Ca (space group Fm-3m) and rhombohedral Bi (space group R-3m).", "Magnetism: no moments.", "r²SCAN had relaxed the crystal to 31.18 Å³ per atom.", "Band gap (PBE0): none, so it is a metal."]}, "run_times": {"this_calculation": ["r²SCAN single point, 6 runs (6 atoms): from 6 s (48 k-points, spin-polarised) to 15 s (448 k-points) on 4 vCPUs (AMD EPYC), summing to 59 s.", "r²SCAN relaxation (6 atoms, 224 k-points, 6 steps): 15 s on 4 vCPUs (AMD EPYC).", "r²SCAN relaxation (6 atoms, 448 k-points, 4 steps): 22 s on 16 vCPUs (Intel Xeon).", "PBE0 relaxation (6 atoms, 100 k-points, 3 steps): 2.3 min on 16 vCPUs (AMD EPYC).", "Together these used 48 vCPU-minutes."]}}